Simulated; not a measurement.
{"formula": "DySCl", "space_group": "P2_1/c", "property": "phonon spectrum", "method": {"name": "harmonic phonons by finite displacements in r²SCAN", "program": "Our DFT code for the forces and phonopy 4.13 for the interpolation, with our own scripts for the force constants and sums", "known_error": "In our tests of r²SCAN on insulators without moments, the highest optical frequency at Γ, without any longitudinal shift, was typically 1.3% from the measured one (91 crystals) and the entropy at 298 K 1.2% (62), with nine in ten within about 6 and 4%, but one soft polar mode was 30% too low."}, "notes": ["The force constants are from frozen waves at 8 distinct wavevectors, on a superlattice that is at least 13 Å across.", "The LO–TO splitting is from Born charges and ε∞ found by perturbation theory in our DFT code with r²SCAN.", "The optical frequencies at Γ are without the shift of the longitudinal modes.", "The sums over the modes are given whether or not the crystal survives to each temperature, and leave out anharmonicity and thermal expansion.", "The sums also lack the part of the 4f electrons that are held in the core.", "An instability between the calculated wavevectors could be missed, as could a weak one to a uniform strain.", "The Debye temperature is that of a Debye spectrum with the same mean frequency, and can lie far from the usual one, which rests on the sound waves.", "The dispersion's lines are in the reciprocal axes of the conventional cell, and run from Γ up to the wave that doubles the primitive cell. A point with * is interpolated, which is least sure for the lowest branches, and can make a real mode imaginary. At ζ = 0 the longitudinal modes have their shift for that direction.", "Wavevectors q are in the reciprocal axes of the conventional cell.", "Our tests of these vibrations against measurement had no crystal with a partly filled 4f shell in the core.", "The remaining notes are on the crystal's structure and ground state.", "Dy is calculated as trivalent, with its 4f electrons held in the core, so their moment and levels are left out. Its PAW file is pslibrary's, regenerated with an added f projector that was set by agreement with VASP.", "The gap in r²SCAN is usually too narrow, but the 4f levels that are left out, above all Pr's and Tb's, can really lie inside a wide gap, and make the real one narrower still."], "structure": {"cell": {"a": 6.625, "b": 6.656, "c": 6.798, "beta": 100.98}, "sites": [["Dy", "4e", 0.1887, 0.0445, 0.2937], ["S", "4e", 0.0637, 0.7426, 0.5121], ["Cl", "4e", 0.4376, 0.167, 0.6607]], "relaxed_in": "r²SCAN", "starting_structure": "a calculated one from the Materials Project"}, "values": {"has_imaginary_modes": false, "highest_frequency_cm-1": 352, "optical_frequencies_at_gamma_cm-1": [45, 79, 81, 87, 89, 89, 92, 93, 103, 122, 134, 149, 155, 166, 173, 176, 190, 190, 194, 200, 200, 208, 208, 222, 235, 239, 249, 253, 278, 290, 303, 338, 338], "highest_longitudinal_frequency_at_gamma_cm-1": 352, "frequencies_at_zone_boundary_cm-1": {"q = (1/2, 0, 0)": [37, 48, 50, 60, 63, 82, 89, 90, 95, 98, 102, 102, 115, 122, 144, 149, 165, 168, 180, 180, 183, 194, 201, 224, 224, 225, 229, 234, 238, 246, 267, 288, 288, 303, 338, 338], "q = (0, 0, 1/2)": [52, 52, 53, 53, 76, 76, 89, 89, 104, 104, 115, 115, 121, 121, 129, 129, 172, 172, 183, 183, 188, 188, 210, 210, 215, 215, 246, 246, 255, 255, 261, 261, 321, 321, 330, 330], "q = (0, 1/2, 0)": [52, 52, 58, 58, 82, 82, 90, 90, 104, 104, 110, 110, 116, 116, 122, 122, 165, 165, 186, 186, 190, 190, 210, 210, 214, 214, 240, 240, 259, 259, 273, 273, 299, 299, 344, 344], "q = (1/2, 1/2, 0)": [57, 57, 69, 69, 75, 75, 79, 79, 104, 104, 115, 115, 116, 116, 132, 132, 165, 165, 174, 174, 200, 200, 207, 207, 231, 231, 239, 239, 250, 250, 273, 273, 291, 291, 340, 340], "q = (1/2, 1/2, 1/2)": [60, 60, 69, 69, 72, 72, 77, 77, 95, 95, 95, 95, 136, 136, 138, 138, 171, 171, 181, 181, 202, 202, 229, 229, 234, 234, 240, 240, 254, 254, 264, 264, 310, 310, 311, 311], "q = (1/2, 0, 1/2)": [61, 61, 67, 67, 78, 78, 85, 85, 106, 106, 110, 110, 119, 119, 125, 125, 170, 170, 182, 182, 196, 196, 211, 211, 230, 230, 237, 237, 251, 251, 258, 258, 320, 320, 325, 325], "q = (0, 1/2, 1/2)": [63, 63, 70, 70, 76, 76, 92, 92, 95, 95, 99, 99, 125, 125, 130, 130, 162, 162, 182, 182, 197, 197, 210, 210, 250, 250, 250, 250, 255, 255, 263, 263, 310, 310, 315, 315]}, "dispersion_cm-1": {"(ζ, 0, 0)": {"ζ = 0": [0, 0, 0, 45, 79, 81, 87, 89, 89, 93, 94, 103, 122, 134, 149, 155, 173, 173, 176, 190, 191, 194, 200, 201, 208, 222, 235, 238, 249, 253, 267, 289, 290, 303, 337, 338], "ζ = 1/4*": [23, 31, 46, 56, 71, 76, 83, 89, 91, 97, 97, 104, 122, 128, 149, 151, 169, 172, 178, 184, 186, 194, 200, 207, 218, 224, 236, 238, 242, 250, 267, 289, 289, 303, 337, 338], "ζ = 1/2": [37, 48, 50, 60, 63, 82, 89, 90, 95, 98, 102, 102, 115, 122, 144, 149, 165, 168, 180, 180, 183, 194, 201, 224, 224, 225, 229, 234, 238, 246, 267, 288, 288, 303, 338, 338]}, "(0, ζ, 0)": {"ζ = 0": [0, 0, 0, 45, 79, 81, 87, 89, 92, 93, 93, 106, 122, 134, 149, 155, 166, 176, 180, 191, 191, 194, 200, 201, 207, 208, 233, 239, 249, 253, 278, 290, 300, 303, 338, 352], "ζ = 1/4*": [28, 31, 52, 61, 74, 86, 88, 90, 93, 94, 97, 103, 117, 129, 139, 146, 164, 172, 182, 188, 189, 194, 204, 208, 209, 214, 235, 240, 252, 252, 273, 294, 294, 301, 340, 349], "ζ = 1/2": [52, 52, 58, 58, 82, 82, 90, 90, 104, 104, 110, 110, 116, 116, 122, 122, 165, 165, 186, 186, 190, 190, 210, 210, 214, 214, 240, 240, 259, 259, 273, 273, 299, 299, 344, 344]}, "(0, 0, ζ)": {"ζ = 0": [0, 0, 0, 45, 79, 81, 87, 89, 89, 93, 97, 103, 122, 134, 149, 158, 170, 173, 176, 190, 191, 199, 200, 201, 207, 208, 222, 235, 249, 253, 276, 290, 303, 322, 337, 338], "ζ = 1/4*": [24, 29, 52, 63, 74, 75, 82, 87, 90, 104, 106, 107, 120, 130, 138, 150, 169, 174, 177, 187, 189, 193, 203, 211, 213, 219, 219, 241, 249, 252, 270, 282, 309, 324, 332, 336], "ζ = 1/2": [52, 52, 53, 53, 76, 76, 89, 89, 104, 104, 115, 115, 121, 121, 129, 129, 172, 172, 183, 183, 188, 188, 210, 210, 215, 215, 246, 246, 255, 255, 261, 261, 321, 321, 330, 330]}}, "density_of_states": {"bin_width_cm-1": 20, "percent_of_modes": [0, 1, 5, 10, 11, 8, 7, 2, 8, 8, 8, 7, 9, 4, 4, 3, 5, 1]}, "mean_frequency_cm-1": 173, "mean_frequency_by_element_cm-1": {"Dy": 109, "S": 248, "Cl": 162}, "debye_temperature_of_the_mean_frequency_K": 332, "widest_gap_cm-1": 0, "zero_point_energy_meV_per_atom": 32.2, "vibrational_free_energy_meV_per_atom": {"50 K": 32, "100 K": 27, "200 K": 8, "298 K": -22, "600 K": -157, "1000 K": -395}, "vibrational_entropy_J_per_K_mol_atoms": {"50 K": 4.0, "100 K": 11.8, "200 K": 24.8, "298 K": 33.8, "600 K": 50.6, "1000 K": 63.2}, "isochoric_heat_capacity_J_per_K_mol_atoms": {"50 K": 7.5, "100 K": 15.4, "200 K": 21.5, "298 K": 23.3, "600 K": 24.5, "1000 K": 24.8}, "isochoric_specific_heat_at_298_K_J_per_g_K": 0.304, "mean_on_site_force_constant_N_per_m": {"Dy": 141, "S": 124, "Cl": 64}, "rms_displacement_along_one_axis_at_298_K_Å": {"Dy": 0.085, "S": 0.091, "Cl": 0.128}, "rms_displacement_along_one_axis_at_0_K_Å": {"Dy": 0.034, "S": 0.05, "Cl": 0.06}, "rms_displacement_by_axis_at_298_K_Å": {"Dy": {"a": 0.088, "b": 0.083, "c": 0.087}, "S": {"a": 0.102, "b": 0.085, "c": 0.086}, "Cl": {"a": 0.113, "b": 0.141, "c": 0.135}}}, "ground_state": {"method": "r²SCAN", "program": "our DFT code", "energy_above_hull_meV_per_atom": 0, "magnetic_order_without_4f_moments": "none"}, "notes_on_the_results": {"notes": ["The zone's boundary is listed only where a wave doubles the cell. The softest mode there has 71% of its kinetic energy on Dy, 15% on S and 14% on Cl, and moves the atoms mostly along c.", "The spectrum has no gap wider than 6 cm⁻¹.", "The remaining notes are on the crystal's structure and ground state.", "Only estimates put some other structures of this formula higher, so one may still be lower. They rest on stored DFT results in our DFT code's r²SCAN+rVV10 and VASP's r²SCAN, shifted by a fit to the scale of our DFT code's r²SCAN. Only the shift depends on structures that a learned potential relaxed."]}, "run_times": {"this_property": ["Our DFT code, r²SCAN single point, 19 runs (12 atoms, 4×4×4 k-mesh): 15 to 31 s each on 4 vCPUs (AMD EPYC), summing to 8.4 min.", "Our DFT code, r²SCAN single point, 63 runs (24 atoms, 32 k-points): 15 to 22 s each on 16 vCPUs (AMD EPYC), summing to 19 min.", "Our DFT code, r²SCAN DFPT permittivity and Born charges with their ground state (12 atoms, 36 k-points, 160-point k-mesh for the field's response in a reduced basis, 224-point k-mesh for the sum of the electric susceptibility): 2.1 min on 16 vCPUs (AMD EPYC).", "phonopy, phonon spectrum and thermal properties from given force constants (12 atoms): 3 s on 4 vCPUs (AMD EPYC).", "phonopy, phonon density of states from given force constants (12 atoms): 2 s on 4 vCPUs (AMD EPYC).", "phonopy, phonon dispersion from given force constants (12 atoms): 2 s on 4 vCPUs (AMD EPYC).", "Together these used 6.2 vCPU-hours."]}}